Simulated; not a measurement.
{"formula": "CsRe(H3PO4)(HPO4)2", "space_group": "P-1", "property": "effective masses", "method": {"name": "r²SCAN without spin–orbit coupling or phonons, as the bare bands' conductivity masses, averaged over each edge's carriers at 300 K", "program": "The DFT code and BoltzTraP2 26.3.1", "known_error": "We have no test on magnets or on bands as narrow as its electrons' and holes', whose masses depend strongly on the functional, and whose real carriers often hop as small polarons."}, "notes": ["A carrier's mass is the harmonic mean over directions.", "The distance to the next band is the least at one k-point, among the states within 0.1 eV of the edge.", "Spin–orbit coupling on its heavy atoms can change the masses markedly.", "The moments are held in their order, which a real crystal may have lost at 300 K. Another order, even of nearly the same energy, can halve or double a heavy mass.", "Values are capped at 50 mₑ. A heavier mass is only rough, and the interpolation's noise can make it far too light.", "Coordinates of k are in the reciprocal axes of the conventional cell.", "The remaining notes are on the crystal's structure and ground state.", "The magnetic orders were compared without spin–orbit coupling, which is strong on Re, and can change which is lowest.", "r²SCAN can choose the wrong magnetic order, or give one to a crystal that really has none."], "caution": "Some of these results are doubtful; see the notes after them.", "values": {"electron_mass_mₑ": "over 50", "electron_masses_by_direction_mₑ": {"at 5° from a": "over 50", "at 24° from [011]": "over 50", "at 2° from [01−1]": "over 50"}, "electron_density_of_states_mass_mₑ": 25, "effective_density_of_conduction_states_at_300_K_per_cm3": 3.1e+21, "conduction_bottom_at": "zone-boundary point k = (0, 0.5, 0)", "distance_to_the_next_conduction_band_of_its_spin_eV": 0.22, "hole_mass_mₑ": "over 50", "hole_masses_by_direction_mₑ": {"at 18° from the normal to the ab plane": "over 50", "at 5° from b": "over 50", "at 4° from the normal to the bc plane": "over 50"}, "hole_density_of_states_mass_mₑ": 24, "effective_density_of_valence_states_at_300_K_per_cm3": 3e+21, "valence_top_at": "Γ", "distance_to_the_next_valence_band_of_its_spin_eV": 1.87}, "structure": {"cell": {"a": 8.675, "b": 8.668, "c": 8.818, "alpha": 116.86, "beta": 102.05, "gamma": 97.34}, "sites": [["Cs", "2i", 0.1541, 0.2617, 0.4301], ["Re", "2i", 0.0605, 0.5418, 0.1412], ["H", "2i", 0.2035, 0.9744, 0.9825], ["H", "2i", 0.301, 0.9729, 0.7346], ["H", "2i", 0.4303, 0.7391, 0.3204], ["H", "2i", 0.4339, 0.3041, 0.9391], ["H", "2i", 0.443, 0.701, 0.7773], ["P", "2i", 0.1748, 0.2283, 0.8898], ["P", "2i", 0.2628, 0.7433, 0.9987], ["P", "2i", 0.3734, 0.7436, 0.5461], ["O", "2i", 0.0323, 0.2417, 0.7608], ["O", "2i", 0.1221, 0.5996, 0.8296], ["O", "2i", 0.1648, 0.3345, 0.0824], ["O", "2i", 0.1738, 0.0362, 0.8384], ["O", "2i", 0.2006, 0.6379, 0.4353], ["O", "2i", 0.2175, 0.9273, 0.0686], ["O", "2i", 0.2654, 0.6966, 0.15], ["O", "2i", 0.3338, 0.3219, 0.875], ["O", "2i", 0.3857, 0.9437, 0.6705], ["O", "2i", 0.4227, 0.7504, 0.9587], ["O", "2i", 0.4584, 0.6625, 0.655], ["O", "2i", 0.5114, 0.2568, 0.5685]], "relaxed_in": "r²SCAN", "starting_structure": "a calculated one from the Open Quantum Materials Database"}, "ground_state": {"method": "r²SCAN", "program": "dft", "energy_above_hull_meV_per_atom": 0, "magnetic_order": "antiferromagnetic"}, "notes_on_the_results": {"notes": ["The conduction band comes within 0.02 eV of its bottom at Γ too.", "Electrons, whose edge lies at the zone-boundary point k = (0, 0.5, 0): 1500 mₑ at 5° from a, 7300 at 24° from [011] and 45000 at 2° from [01−1], with a harmonic mean of 3600. Their band comes within 0.02 eV of that edge at Γ, where the gap counts as direct. Their density-of-states mass, with all bands and valleys, is 24.9 mₑ. At the edge's own wavevector, the next band of its spin lies 0.22 eV higher. Among the states within 0.1 eV of the edge, that vertical distance is no smaller.", "Holes, whose edge lies at Γ: 760 mₑ at 18° from the normal to the ab plane, 2200 at 5° from b and 19000 at 4° from the normal to the bc plane, with a harmonic mean of 1600. Their density-of-states mass, with all bands and valleys, is 24.1 mₑ. At the edge's own wavevector, the next band of its spin lies 1.90 eV lower. Among the states within 0.1 eV of the edge, that vertical distance falls to about 1.87 eV.", "The gap of these bands, 1.99 eV, is well under HSE06's, 3.34, so their edges may be other states than the real ones, or have other shapes.", "The remaining notes are on the crystal's structure and ground state.", "Without a U, the gap in r²SCAN of a compound with moments on an open d shell can be several times too narrow."]}, "run_times": {"this_property": ["r²SCAN single point with band energies, 4 runs (44 atoms, 96 k-points, spin-polarised): from 1.8 min (bands at 36 k-points) to 5.6 min (bands at 320 k-points) on 16 vCPUs (AMD EPYC), summing to 17 min.", "BoltzTraP2, band interpolation and Boltzmann transport (44 atoms, 8 bands, 51 irreducible k-points): 3 s on 4 vCPUs (Intel Xeon).", "Together these used 4.5 vCPU-hours."]}}